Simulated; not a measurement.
{"formula": "C22H22CuN8O4", "space_group": "P-1", "property": "electric field gradients and quadrupole couplings", "method": {"name": "r²SCAN+rVV10", "program": "dft", "known_error": "In our tests on 74 crystals, none a known magnet or with a U, 83 quadrupole couplings lay typically 10% from the measured ones, but small ones can be far off, and in four salts with nearly degenerate d orbitals Fe's Mössbauer splittings were mostly 1.6 to 3 times too large."}, "notes": ["The gradients are for atoms at rest. Vzz is the tensor's principal value of largest size. A coupling is the size of eQVzz/h, for the isotope's tabulated quadrupole moment Q (Stone, IAEA, INDC(NDS)-0833, 2021). A site's number counts its element's sites in the structure's order.", "The gradients are those of the magnetic state, whose order, uneven filling of the orbitals or slight distortion can give a site a gradient or an asymmetry that the structure's symmetry forbids. Where it makes a site's atoms differ, the largest is given. An NQR line leaves out the hyperfine field of that order, which would split it.", "Our tests had no ²H, and no ¹⁴N in a molecule. Where water or a CH₃, NH₃ or NH₄ group turns, a measured coupling is an average, and can be far smaller.", "The remaining notes are on the crystal's structure and ground state.", "Without a U, the gap in r²SCAN+rVV10 of a compound with moments on an open d shell can be several times too narrow.", "r²SCAN+rVV10 can choose the wrong magnetic order, or give one to a crystal that really has none."], "caution": "Some of these results are doubtful; see the notes after them.", "structure": {"cell": {"a": 4.876, "b": 10.882, "c": 11.55, "alpha": 113.38, "beta": 102.51, "gamma": 89.67}, "sites": [["Cu", "1a", 0, 0, 0], ["C", "2i", 0.0595, 0.3452, 0.805], ["C", "2i", 0.1109, 0.2706, 0.6829], ["C", "2i", 0.1916, 0.9158, 0.3486], ["C", "2i", 0.192, 0.4737, 0.8769], ["C", "2i", 0.3042, 0.9205, 0.7886], ["C", "2i", 0.2922, 0.3271, 0.6342], ["C", "2i", 0.3765, 0.5297, 0.8303], ["C", "2i", 0.3605, 0.8176, 0.6657], ["C", "2i", 0.4075, 0.1395, 0.936], ["C", "2i", 0.425, 0.4546, 0.7072], ["C", "2i", 0.4851, 0.3372, 0.0921], ["O", "2i", -0.0027, 0.1443, 0.6055], ["O", "2i", 0.4289, 0.7418, 0.0168], ["N", "2i", 0.1261, 0.8907, 0.8457], ["N", "2i", 0.2323, 0.1504, 0.0123], ["N", "2i", 0.2829, 0.2769, 0.1121], ["N", "2i", 0.449, 0.0411, 0.831], ["H", "2i", 0.0813, 0.6965, 0.1564], ["H", "2i", 0.0887, 0.9205, 0.257], ["H", "2i", 0.041, 0.7938, 0.8017], ["H", "2i", 0.1562, 0.5323, 0.9719], ["H", "2i", 0.2524, 1.0167, 0.4235], ["H", "2i", 0.2669, 0.7176, 0.6428], ["H", "2i", 0.3771, 0.86, 0.3355], ["H", "2i", 0.2742, 0.8472, 0.5859], ["H", "2i", 0.3276, 0.2678, 0.539], ["H", "2i", 0.4119, 0.1845, 0.3241], ["H", "2i", 0.4312, 0.5028, 0.3295]], "relaxed_in": "r²SCAN+rVV10", "starting_structure": "a measured one from the Crystallography Open Database"}, "values": {"sites": {"Cu": {"Vzz_1e21_V_per_m2": 3.15, "asymmetry": 0.82, "Vzz_axis": "at 34° to its shortest bond (to N)", "isotope": "63Cu", "quadrupole_coupling_size_MHz": 16.7, "highest_NQR_line_MHz": 9.27}, "C1": {"Vzz_1e21_V_per_m2": 1.96, "asymmetry": 0.25}, "C2": {"Vzz_1e21_V_per_m2": -3.53, "asymmetry": 0.05}, "C3": {"Vzz_1e21_V_per_m2": 4.85, "asymmetry": 0.05}, "C4": {"Vzz_1e21_V_per_m2": 3.01, "asymmetry": 0.08}, "C5": {"Vzz_1e21_V_per_m2": 3.36, "asymmetry": 0.32}, "C6": {"Vzz_1e21_V_per_m2": 2.0, "asymmetry": 0.37}, "C7": {"Vzz_1e21_V_per_m2": -1.57, "asymmetry": 0.75}, "C8": {"Vzz_1e21_V_per_m2": 0.82, "asymmetry": 0.16}, "C9": {"Vzz_1e21_V_per_m2": -2.61, "asymmetry": 0.43}, "C10": {"Vzz_1e21_V_per_m2": 2.98, "asymmetry": 0.14}, "C11": {"Vzz_1e21_V_per_m2": -3.13, "asymmetry": 0.69}, "O1": {"Vzz_1e21_V_per_m2": 16.8, "asymmetry": 0.63, "isotope": "17O", "quadrupole_coupling_size_MHz": 10.4, "highest_NQR_line_MHz": 2.93}, "O2": {"Vzz_1e21_V_per_m2": 13.6, "asymmetry": 0.31, "isotope": "17O", "quadrupole_coupling_size_MHz": 8.39, "highest_NQR_line_MHz": 2.47}, "N1": {"Vzz_1e21_V_per_m2": 3.78, "asymmetry": 0.35, "isotope": "14N", "quadrupole_coupling_size_MHz": 1.87, "highest_NQR_line_MHz": 1.56}, "N2": {"Vzz_1e21_V_per_m2": 7.3, "asymmetry": 0.19, "isotope": "14N", "quadrupole_coupling_size_MHz": 3.61, "highest_NQR_line_MHz": 2.88}, "N3": {"Vzz_1e21_V_per_m2": -8.56, "asymmetry": 0.72, "isotope": "14N", "quadrupole_coupling_size_MHz": 4.23, "highest_NQR_line_MHz": 3.93}, "N4": {"Vzz_1e21_V_per_m2": 6.53, "asymmetry": 0.96, "isotope": "14N", "quadrupole_coupling_size_MHz": 3.23, "highest_NQR_line_MHz": 3.2}, "H1": {"Vzz_1e21_V_per_m2": 2.85, "asymmetry": 0.1, "isotope": "2H", "quadrupole_coupling_size_MHz": 0.197, "highest_NQR_line_MHz": 0.152}, "H2": {"Vzz_1e21_V_per_m2": 2.74, "asymmetry": 0.07, "isotope": "2H", "quadrupole_coupling_size_MHz": 0.189, "highest_NQR_line_MHz": 0.145}, "H3": {"Vzz_1e21_V_per_m2": 3.55, "asymmetry": 0.08, "isotope": "2H", "quadrupole_coupling_size_MHz": 0.245, "highest_NQR_line_MHz": 0.189}, "H4": {"Vzz_1e21_V_per_m2": 2.93, "asymmetry": 0.08, "isotope": "2H", "quadrupole_coupling_size_MHz": 0.202, "highest_NQR_line_MHz": 0.156}, "H5": {"Vzz_1e21_V_per_m2": 2.82, "asymmetry": 0.08, "isotope": "2H", "quadrupole_coupling_size_MHz": 0.195, "highest_NQR_line_MHz": 0.15}, "H6": {"Vzz_1e21_V_per_m2": 2.82, "asymmetry": 0.05, "isotope": "2H", "quadrupole_coupling_size_MHz": 0.195, "highest_NQR_line_MHz": 0.149}, "H7": {"Vzz_1e21_V_per_m2": 2.72, "asymmetry": 0.07, "isotope": "2H", "quadrupole_coupling_size_MHz": 0.188, "highest_NQR_line_MHz": 0.144}, "H8": {"Vzz_1e21_V_per_m2": 2.7, "asymmetry": 0.02, "isotope": "2H", "quadrupole_coupling_size_MHz": 0.187, "highest_NQR_line_MHz": 0.141}, "H9": {"Vzz_1e21_V_per_m2": 2.91, "asymmetry": 0.07, "isotope": "2H", "quadrupole_coupling_size_MHz": 0.201, "highest_NQR_line_MHz": 0.155}, "H10": {"Vzz_1e21_V_per_m2": 2.81, "asymmetry": 0.03, "isotope": "2H", "quadrupole_coupling_size_MHz": 0.195, "highest_NQR_line_MHz": 0.147}, "H11": {"Vzz_1e21_V_per_m2": 2.88, "asymmetry": 0.06, "isotope": "2H", "quadrupole_coupling_size_MHz": 0.199, "highest_NQR_line_MHz": 0.152}}}, "ground_state": {"method": "r²SCAN+rVV10", "program": "dft", "energy_above_hull_meV_per_atom": 243, "magnetic_order": "ferromagnetic", "kind_of_order_is_decided_in_this_method": false}, "notes_on_the_results": {"notes": ["By Löwdin's projections, Cu's d orbitals hold 9.32 electrons, and dxy + dx²−y² − (dxz + dyz)/2 − dz² is +0.27, with z along the axis of Vzz. These counts move charge from anions to cations, so they compare only between sites with like neighbours, and to about 0.03 electron. A positive imbalance makes Vzz more positive, but uneven p orbitals, which aren't counted, often outweigh it.", "Where the asymmetry is near 1, Vzz's sign and axis say little.", "The remaining notes are on the crystal's structure and ground state.", "Its volume ends 6% smaller than in the measured structure from which it began. The calculation leaves out thermal and zero-point expansion.", "The magnetic order is undecided, since the lowest states are too close to rank with confidence."]}, "run_times": {"this_property": ["r²SCAN+rVV10 single point with electric field gradients (57 atoms, 96 k-points, spin-polarised): 1.7 min on 16 vCPUs (AMD EPYC).", "r²SCAN+rVV10 single point (57 atoms, 96 k-points, spin-polarised): 1.9 min on 16 vCPUs (AMD EPYC).", "Together these used 57 vCPU-minutes."]}}